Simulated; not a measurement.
{"formula": "MgWF6", "space_group": "R-3", "property": "Bader charges", "method": {"name": "r²SCAN+U (U = 3 eV on W), with Bader's analysis of the density", "program": "our DFT code", "known_error": "In our tests on over 100 crystals, our DFT code's and VASP's mean charges of an element differed by 0.01 e in the median, and by about 0.3 e at most, in perchlorates, where our DFT code's match a calculation with all the electrons."}, "notes": ["A Bader charge is not an oxidation state: in a salt it's usually smaller, and in an alloy it also counts how the atoms share the space.", "Our own script averages the atoms' charges, and gives any maximum of the density on a bond between two like atoms of a non-metal or metalloid to those atoms.", "The values leave out spin–orbit coupling.", "The remaining notes are on the crystal's structure and ground state.", "The gap in r²SCAN+U may be too narrow, but a U on Mo or W can also open a gap in a crystal that is really a metal.", "The magnetic orders were compared without spin–orbit coupling, which is strong on W, and can change which is lowest.", "r²SCAN+U can choose the wrong magnetic order, or give one to a crystal that really has none."], "caution": "The crystal's structure or ground state is in some doubt; see the notes after the results.", "values": {"mean_charges_e": {"Mg": 1.81, "W": 2.8, "F": -0.77}, "mean_basin_volumes_Å3": {"Mg": 4.5, "W": 11.2, "F": 15.1}}, "structure": {"cell": {"a": 5.142, "c": 14.021}, "sites": [["Mg", "3a", 0, 0, 0], ["W", "3b", 0, 0, 0.5], ["F", "18f", 0.003, 0.3874, 0.2512]], "relaxed_in": "r²SCAN+U (U = 3 eV on W)", "starting_structure": "a calculated one from the Materials Project"}, "ground_state": {"method": "r²SCAN+U", "program": "our DFT code", "energy_above_hull_meV_per_atom": 0, "magnetic_order": "ferromagnetic", "kind_of_order_is_decided_in_this_method": false}, "notes_on_the_results": {"notes": ["The remaining notes are on the crystal's structure and ground state.", "The magnetic order is undecided, since the lowest states are too close to rank with confidence."]}, "run_times": {"this_property": ["Our DFT code, r²SCAN+U single point with Bader charges (8 atoms, 8×8×8 k-mesh, spin-polarised): 11 s on 16 vCPUs (AMD EPYC)."]}}